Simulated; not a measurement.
{"formula": "LaN", "space_group": "Fm-3m", "property": "the elastic constants, and the bulk, shear and Young's moduli, in HSE06+D3", "method": {"name": "small strains in HSE06, starting from the crystal as relaxed in HSE06+D3", "program": "dft", "run_in": "HSE06+D3", "as_run": ["The DFT code strained the relaxed crystal in HSE06+D3. Its stresses are corrected for a coarse k-mesh by runs of r²SCAN+rVV10. r²SCAN has next to no gap there, so that correction is rough."], "in_general": "The crystal is relaxed in HSE06, with D3 dispersion if its ground state is in HSE06+D3 or has layers, chains or molecules, and strained slightly along each independent direction, in its magnetic order. Each cell's atoms are relaxed on a coarse k-mesh, and r²SCAN's change of stress on a fine one corrects for that, except in magnetic, correlated or nearly gapless insulators. The moduli are Hill's means at 0 K. The DFT code relaxes the crystal and each strained cell's atoms, and gives the stresses. Our own scripts combine them and fit the constants."}, "caution": "Some of these results are doubtful; see the notes after them.", "values": {"bulk_modulus_in_HSE06+D3_in_GPa": 147, "shear_modulus_in_HSE06+D3_in_GPa": 83, "Young's_modulus_in_HSE06+D3_in_GPa": 211}, "structure": {"cell": {"a": 5.229}, "sites": [["La", "4a", 0, 0, 0], ["N", "4b", 0.5, 0.5, 0.5]], "relaxed_in": "HSE06+D3", "starting_structure": "a measured one from the Crystallography Open Database"}, "notes_on_the_results": {"notes": ["The DFT code strained the relaxed crystal in HSE06+D3. Its stresses are corrected for a coarse k-mesh by runs of r²SCAN+rVV10. r²SCAN has next to no gap there, so that correction is rough.", "Elastic constants in GPa (atoms relaxed under strains of about 2%): C₁₁ = 268, C₁₂ = 86.2, C₄₄ = 78.8.", "A polycrystal, by Hill's mean: bulk modulus 147 GPa, shear modulus 83.5 GPa, Young's modulus 211 GPa, Poisson's ratio 0.26.", "With 2,000 k-points on the coarse mesh in place of 1,331, the bulk and shear moduli are 147 and 83.5 GPa, and single strains' stiffnesses move by up to 1%.", "Held at the hybrid's lattice and not its own, and with its atoms relaxed, r²SCAN+rVV10 gives a bulk modulus of 152 GPa and a shear modulus of 76.8 GPa."], "on_the_method": {"caveats": ["With 2,000 k-points on the coarse mesh in place of 1,331, the bulk and shear moduli are 147 and 83.5 GPa, and single strains' stiffnesses move by up to 1%."]}}, "run_times": {"this_calculation": ["r²SCAN+rVV10 relaxation in a fixed cell for the elastic constants (2 atoms, 22×22×22 k-mesh, 1 step): 5 s on 4 vCPUs (AMD EPYC).", "r²SCAN+rVV10 relaxation in a fixed cell for the elastic constants, 2 runs (2 atoms, 22×22×22 k-mesh, 1 step): 11 to 13 s each on 16 vCPUs.", "HSE06+D3 relaxation in a fixed cell for the elastic constants, 2 runs (2 atoms, 11×11×11 k-mesh, 1 step): 55 to 62 s each on 16 vCPUs.", "r²SCAN+rVV10 single point for the elastic constants, 6 runs (2 atoms): from 5 s (11×11×11 k-mesh) to 14 s (22×22×22 k-mesh) on 4 vCPUs, summing to 51 s.", "HSE06+D3 single point for the elastic constants, 2 runs (2 atoms, 2,000 k-points): 75 s to 2.0 min each on 16 vCPUs (AMD EPYC).", "Together these used 93 vCPU-minutes."]}}